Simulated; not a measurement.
{"material": "amorphous Hf₀.₅Y₀.₅O₁.₀₇N₀.₄₆ on 4H-SiC", "family": "amorphous insulators on GaN and silicon carbide", "design": {"channel": "4H-SiC", "host": "Hf", "guest": "Y", "share": 0.5, "nitrogen": 0.3}, "what": "one periodic stack of amorphous Hf₀.₅Y₀.₅O₁.₀₇N₀.₄₆ and 4H-SiC(0001), with two interfaces", "formula": "Hf19Y19C120H24N21O47Si120", "method": "Quenched from the melt with the learned potential PET-MAD, and partly relaxed in r²SCAN with the channel's inner planes held. The barriers use this stack's line-up, HSE06 edges for the channel, and dielectric-dependent PBE0 edges for the vibrating glass. The channel is two mirrored halves, whose backs are capped with hydrogen and face each other across a gap.", "check_against_measurements": {"summary": "Barriers for holes were compared with 18 photoemission values from three groups, mostly of simple oxides on GaN. A change of insulator within one group's values was 0.63 eV off, against 1.03 eV for predicting no change, but among the metal oxides alone it was hardly better than predicting no change. Barriers for electrons failed the same check (1.6 eV off, no better than no change), and oxynitrides, the interface's own dipole and the other properties are unchecked.", "properties": {"barrier for holes": {"bar": "missed, with an error in a change of 0.63 eV, where 0.5 was allowed and predicting no change gives 1.03", "least_change_taken_as_resolved": "0.65 eV"}}, "failed": {"barrier for electrons": "an error in a change of 1.63 eV, against a bar of 0.50 and 1.60 for predicting no change"}}, "known_limit": "Against 12 measured cases on GaN and SiC, ten of this method's conduction edges were within about 0.8 eV, as often high as low. MgO's was about 3 eV too low, and that of an oxide of Al and Ti 1.5 eV too high. So a change in the barrier for electrons between insulators was no better than predicting none.", "caveats": ["By our own rule, a cell is partly crystallised if its cations' strongest Bragg peak is over half a perfect crystal's. Glassy ones have 0.15 to 0.4 of it, and some lie between.", "The hybrid's gaps of these glasses can miss those of real films by about 2 eV either way. Silica's is 9.9 eV against a measured 8.9 (Afanas'ev and Stesmans, 2000), and MgO's barriers on GaN are 2.3 eV for holes and 0.1 for electrons, against a measured 1.2 and 2.8 (Supardan and colleagues, 2019)."], "against_photoemission": "This very pair wasn't compared. In the check's Al₂Hf₂O₇ on 4H-SiC, the insulator's conduction edge over the channel's valence edge is 0.24 eV below one group's measured value, and the barrier for holes is 1.01 eV above one group's measured value. In the check's HfO₂ on 4H-SiC, the insulator's conduction edge over the channel's valence edge is 0.23 eV above one group's measured value, and the barrier for holes is 0.57 eV above one group's measured value. Nitrogen moves the valence edge, and this design may miss by another amount.", "quench_ps": 13.8, "partly_crystallised": false, "strongest_bragg_peak_of_the_cations": 0.245, "barriers_ev": {"electrons": 0.114, "holes": 0.926}, "r2scan_gap_at_one_k_point_ev": 1.608, "largest_force_left_ev_angstrom": 0.1, "structure_from_learned_potential": {"lattice_angstrom": [[9.228, 5.328, 0.0], [-9.228, 5.328, 0.0], [0.0, 0.0, 44.651]], "sites_fractional": [["Si", 0.9931, 0.5022, 0.6123], ["Si", 0.1678, 0.833, 0.6153], ["Si", 0.998, 0.9997, 0.6146], ["Si", 0.1614, 0.3351, 0.6129], ["Si", 0.3273, 0.6623, 0.6144], ["Si", 0.3304, 0.1683, 0.6143], ["Si", 0.493, 0.4966, 0.6148], ["Si", 0.6634, 0.8315, 0.6148], ["Si", 0.5027, 0.001, 0.615], ["Si", 0.662, 0.3314, 0.6129], ["Si", 0.8268, 0.6615, 0.6149], ["Si", 0.833, 0.1719, 0.614], ["C", 0.1648, 0.6677, 0.5995], ["C", 0.3333, 0.002, 0.601], ["C", 0.164, 0.1672, 0.6005], ["C", 0.3301, 0.4987, 0.5996], ["C", 0.497, 0.8312, 0.6008], ["C", 0.495, 0.3326, 0.5998], ["C", 0.6619, 0.6644, 0.6009], ["C", 0.831, 0.9999, 0.6008], ["C", 0.6651, 0.1663, 0.5994], ["C", 0.8268, 0.4993, 0.5985], ["C", 0.9976, 0.831, 0.6017], ["C", 0.9979, 0.336, 0.599], ["Si", 0.1667, 0.6673, 0.5574], ["Si", 0.3336, 0.0005, 0.558], ["Si", 0.1664, 0.1667, 0.5575], ["Si", 0.3329, 0.5, 0.5574], ["Si", 0.4996, 0.8331, 0.5579], ["Si", 0.4988, 0.3331, 0.5574], ["Si", 0.6657, 0.6661, 0.5579], ["Si", 0.8326, 0.9997, 0.5579], ["Si", 0.6664, 0.1663, 0.5574], ["Si", 0.8321, 0.5002, 0.5569], ["Si", 0.9994, 0.8324, 0.5582], ["Si", 0.9996, 0.3337, 0.5571], ["C", 0.1667, 0.5, 0.5434], ["C", 0.3333, 0.8333, 0.5434], ["C", 0.1667, 1.0, 0.5434], ["C", 0.3333, 0.3333, 0.5434], ["C", 0.5, 0.6667, 0.5434], ["C", 0.5, 0.1667, 0.5434], ["C", 0.6667, 0.5, 0.5434], ["C", 0.8333, 0.8333, 0.5434], ["C", 0.6667, 1.0, 0.5434], ["C", 0.8333, 0.3333, 0.5434], ["C", 0.0, 0.6667, 0.5434], ["C", 0.0, 0.1667, 0.5434], ["Si", 0.1667, 0.5, 0.501], ["Si", 0.3333, 0.8333, 0.501], ["Si", 0.1667, 1.0, 0.501], ["Si", 0.3333, 0.3333, 0.501], ["Si", 0.5, 0.6667, 0.501], ["Si", 0.5, 0.1667, 0.501], ["Si", 0.6667, 0.5, 0.501], ["Si", 0.8333, 0.8333, 0.501], ["Si", 0.6667, 1.0, 0.501], ["Si", 0.8333, 0.3333, 0.501], ["Si", 0.0, 0.6667, 0.501], ["Si", 0.0, 0.1667, 0.501], ["C", 0.1667, 0.6667, 0.4868], ["C", 0.3333, 0.0, 0.4868], ["C", 0.1667, 0.1667, 0.4868], ["C", 0.3333, 0.5, 0.4868], ["C", 0.5, 0.8333, 0.4868], ["C", 0.5, 0.3333, 0.4868], ["C", 0.6667, 0.6667, 0.4868], ["C", 0.8333, 0.0, 0.4868], ["C", 0.6667, 0.1667, 0.4868], ["C", 0.8333, 0.5, 0.4868], ["C", 0.0, 0.8333, 0.4868], ["C", 0.0, 0.3333, 0.4868], ["Si", 0.1667, 0.6667, 0.4446], ["Si", 0.3333, 0.0, 0.4446], ["Si", 0.1667, 0.1667, 0.4446], ["Si", 0.3333, 0.5, 0.4446], ["Si", 0.5, 0.8333, 0.4446], ["Si", 0.5, 0.3333, 0.4446], ["Si", 0.6667, 0.6667, 0.4446], ["Si", 0.8333, 0.0, 0.4446], ["Si", 0.6667, 0.1667, 0.4446], ["Si", 0.8333, 0.5, 0.4446], ["Si", 0.0, 0.8333, 0.4446], ["Si", 0.0, 0.3333, 0.4446], ["C", 1.0, 0.5, 0.4306], ["C", 0.1667, 0.8333, 0.4306], ["C", 0.0, 0.0, 0.4306], ["C", 0.1667, 0.3333, 0.4306], ["C", 0.3333, 0.6667, 0.4306], ["C", 0.3333, 0.1667, 0.4306], ["C", 0.5, 0.5, 0.4306], ["C", 0.6667, 0.8333, 0.4306], ["C", 0.5, 1.0, 0.4306], ["C", 0.6667, 0.3333, 0.4306], ["C", 0.8333, 0.6667, 0.4306], ["C", 0.8333, 0.1667, 0.4306], ["Si", 1.0, 0.5, 0.3882], ["Si", 0.1667, 0.8333, 0.3882], ["Si", 0.0, 0.0, 0.3882], ["Si", 0.1667, 0.3333, 0.3882], ["Si", 0.3333, 0.6667, 0.3882], ["Si", 0.3333, 0.1667, 0.3882], ["Si", 0.5, 0.5, 0.3882], ["Si", 0.6667, 0.8333, 0.3882], ["Si", 0.5, 1.0, 0.3882], ["Si", 0.6667, 0.3333, 0.3882], ["Si", 0.8333, 0.6667, 0.3882], ["Si", 0.8333, 0.1667, 0.3882], ["C", 0.1667, 0.6667, 0.3741], ["C", 0.3333, 0.0, 0.3741], ["C", 0.1667, 0.1667, 0.3741], ["C", 0.3333, 0.5, 0.3741], ["C", 0.5, 0.8333, 0.3741], ["C", 0.5, 0.3333, 0.3741], ["C", 0.6667, 0.6667, 0.3741], ["C", 0.8333, 0.0, 0.3741], ["C", 0.6667, 0.1667, 0.3741], ["C", 0.8333, 0.5, 0.3741], ["C", 0.0, 0.8333, 0.3741], ["C", 0.0, 0.3333, 0.3741], ["H", 0.1667, 0.6667, 0.3501], ["H", 0.3333, 0.0, 0.3501], ["H", 0.1667, 0.1667, 0.3501], ["H", 0.3333, 0.5, 0.3501], ["H", 0.5, 0.8333, 0.3501], ["H", 0.5, 0.3333, 0.3501], ["H", 0.6667, 0.6667, 0.3501], ["H", 0.8333, 0.0, 0.3501], ["H", 0.6667, 0.1667, 0.3501], ["H", 0.8333, 0.5, 0.3501], ["H", 0.0, 0.8333, 0.3501], ["H", 0.0, 0.3333, 0.3501], ["Si", 0.0009, 0.5018, 0.9999], ["Si", 0.1732, 0.8362, 0.9992], ["Si", 0.0029, 0.9986, 0.9994], ["Si", 0.1668, 0.3332, 0.9998], ["Si", 0.3323, 0.6627, 0.9979], ["Si", 0.3337, 0.1657, 0.0001], ["Si", 0.4991, 0.4975, 0.0007], ["Si", 0.6666, 0.833, 0.0074], ["Si", 0.5048, 0.0056, 0.998], ["Si", 0.6692, 0.3359, 0.9996], ["Si", 0.8387, 0.6684, 0.0001], ["Si", 0.8351, 0.1726, 0.0005], ["C", 0.1691, 0.6674, 0.0132], ["C", 0.3368, 0.0012, 0.014], ["C", 0.1665, 0.1665, 0.0138], ["C", 0.333, 0.4997, 0.014], ["C", 0.4986, 0.8327, 0.0127], ["C", 0.5006, 0.3321, 0.014], ["C", 0.6694, 0.6667, 0.0141], ["C", 0.8356, 0.0019, 0.0132], ["C", 0.6686, 0.1689, 0.0143], ["C", 0.8358, 0.5019, 0.0144], ["C", 0.0042, 0.8346, 0.0137], ["C", 0.0025, 0.3363, 0.0142], ["Si", 0.1669, 0.6666, 0.0559], ["Si", 0.334, 0.0005, 0.0561], ["Si", 0.1669, 0.1667, 0.0563], ["Si", 0.3325, 0.4996, 0.0562], ["Si", 0.4987, 0.8331, 0.0565], ["Si", 0.4997, 0.3324, 0.0563], ["Si", 0.6672, 0.6662, 0.0572], ["Si", 0.8343, 0.0009, 0.0569], ["Si", 0.6666, 0.1675, 0.0563], ["Si", 0.8341, 0.5003, 0.0564], ["Si", 0.0015, 0.8337, 0.0562], ["Si", 0.0005, 0.3345, 0.0565], ["C", 0.1667, 0.5, 0.0704], ["C", 0.3333, 0.8333, 0.0704], ["C", 0.1667, 1.0, 0.0704], ["C", 0.3333, 0.3333, 0.0704], ["C", 0.5, 0.6667, 0.0704], ["C", 0.5, 0.1667, 0.0704], ["C", 0.6667, 0.5, 0.0704], ["C", 0.8333, 0.8333, 0.0704], ["C", 0.6667, 1.0, 0.0704], ["C", 0.8333, 0.3333, 0.0704], ["C", 0.0, 0.6667, 0.0704], ["C", 0.0, 0.1667, 0.0704], ["Si", 0.1667, 0.5, 0.1128], ["Si", 0.3333, 0.8333, 0.1128], ["Si", 0.1667, 1.0, 0.1128], ["Si", 0.3333, 0.3333, 0.1128], ["Si", 0.5, 0.6667, 0.1128], ["Si", 0.5, 0.1667, 0.1128], ["Si", 0.6667, 0.5, 0.1128], ["Si", 0.8333, 0.8333, 0.1128], ["Si", 0.6667, 1.0, 0.1128], ["Si", 0.8333, 0.3333, 0.1128], ["Si", 0.0, 0.6667, 0.1128], ["Si", 0.0, 0.1667, 0.1128], ["C", 0.1667, 0.6667, 0.1269], ["C", 0.3333, 0.0, 0.1269], ["C", 0.1667, 0.1667, 0.1269], ["C", 0.3333, 0.5, 0.1269], ["C", 0.5, 0.8333, 0.1269], ["C", 0.5, 0.3333, 0.1269], ["C", 0.6667, 0.6667, 0.1269], ["C", 0.8333, 0.0, 0.1269], ["C", 0.6667, 0.1667, 0.1269], ["C", 0.8333, 0.5, 0.1269], ["C", 0.0, 0.8333, 0.1269], ["C", 0.0, 0.3333, 0.1269], ["Si", 0.1667, 0.6667, 0.1692], ["Si", 0.3333, 0.0, 0.1692], ["Si", 0.1667, 0.1667, 0.1692], ["Si", 0.3333, 0.5, 0.1692], ["Si", 0.5, 0.8333, 0.1692], ["Si", 0.5, 0.3333, 0.1692], ["Si", 0.6667, 0.6667, 0.1692], ["Si", 0.8333, 0.0, 0.1692], ["Si", 0.6667, 0.1667, 0.1692], ["Si", 0.8333, 0.5, 0.1692], ["Si", 0.0, 0.8333, 0.1692], ["Si", 0.0, 0.3333, 0.1692], ["C", 1.0, 0.5, 0.1831], ["C", 0.1667, 0.8333, 0.1831], ["C", 0.0, 0.0, 0.1831], ["C", 0.1667, 0.3333, 0.1831], ["C", 0.3333, 0.6667, 0.1831], ["C", 0.3333, 0.1667, 0.1831], ["C", 0.5, 0.5, 0.1831], ["C", 0.6667, 0.8333, 0.1831], ["C", 0.5, 1.0, 0.1831], ["C", 0.6667, 0.3333, 0.1831], ["C", 0.8333, 0.6667, 0.1831], ["C", 0.8333, 0.1667, 0.1831], ["Si", 1.0, 0.5, 0.2256], ["Si", 0.1667, 0.8333, 0.2256], ["Si", 0.0, 0.0, 0.2256], ["Si", 0.1667, 0.3333, 0.2256], ["Si", 0.3333, 0.6667, 0.2256], ["Si", 0.3333, 0.1667, 0.2256], ["Si", 0.5, 0.5, 0.2256], ["Si", 0.6667, 0.8333, 0.2256], ["Si", 0.5, 1.0, 0.2256], ["Si", 0.6667, 0.3333, 0.2256], ["Si", 0.8333, 0.6667, 0.2256], ["Si", 0.8333, 0.1667, 0.2256], ["C", 0.1667, 0.6667, 0.2397], ["C", 0.3333, 0.0, 0.2397], ["C", 0.1667, 0.1667, 0.2397], ["C", 0.3333, 0.5, 0.2397], ["C", 0.5, 0.8333, 0.2397], ["C", 0.5, 0.3333, 0.2397], ["C", 0.6667, 0.6667, 0.2397], ["C", 0.8333, 0.0, 0.2397], ["C", 0.6667, 0.1667, 0.2397], ["C", 0.8333, 0.5, 0.2397], ["C", 0.0, 0.8333, 0.2397], ["C", 0.0, 0.3333, 0.2397], ["H", 0.1667, 0.6667, 0.2636], ["H", 0.3333, 0.0, 0.2636], ["H", 0.1667, 0.1667, 0.2636], ["H", 0.3333, 0.5, 0.2636], ["H", 0.5, 0.8333, 0.2636], ["H", 0.5, 0.3333, 0.2636], ["H", 0.6667, 0.6667, 0.2636], ["H", 0.8333, 0.0, 0.2636], ["H", 0.6667, 0.1667, 0.2636], ["H", 0.8333, 0.5, 0.2636], ["H", 0.0, 0.8333, 0.2636], ["H", 0.0, 0.3333, 0.2636], ["N", 0.8353, 0.342, 0.9066], ["Hf", 0.4949, 0.1624, 0.6754], ["N", 0.6295, 0.8217, 0.9215], ["N", 0.808, 0.069, 0.7275], ["O", 0.4782, 0.4871, 0.6519], ["N", 0.8109, 0.4186, 0.8436], ["O", 0.3383, 0.9835, 0.7031], ["Hf", 0.0433, 0.5244, 0.7409], ["N", 0.5085, 0.0015, 0.654], ["N", 0.1546, 0.5052, 0.9059], ["N", 0.6386, 0.6941, 0.7515], ["O", 0.9007, 0.8529, 0.8754], ["O", 0.883, 0.8592, 0.7031], ["O", 0.6844, 0.5775, 0.9142], ["Hf", 0.1277, 0.5024, 0.6754], ["Y", 0.7145, 0.6174, 0.8662], ["Y", 0.1003, 0.8348, 0.8761], ["Y", 0.8415, 0.8281, 0.9263], ["Hf", 0.008, 0.4637, 0.866], ["O", 0.1597, 0.3447, 0.6507], ["O", 0.1577, 0.3253, 0.9627], ["N", 0.2586, 0.1946, 0.8361], ["Hf", 0.1986, 0.3258, 0.8138], ["O", 0.0048, 0.0065, 0.6514], ["O", 0.7662, 0.5701, 0.7121], ["Hf", 0.358, 0.2165, 0.8779], ["O", 0.846, 0.1859, 0.9644], ["Y", 0.5183, 0.3344, 0.8162], ["O", 0.4132, 0.8457, 0.8356], ["O", 0.502, 0.5013, 0.9653], ["O", 0.8093, 0.6431, 0.6523], ["O", 0.9017, 0.5605, 0.7645], ["O", 0.6249, 0.2834, 0.7797], ["O", 0.6258, 0.8907, 0.7919], ["Y", 0.648, 0.656, 0.6842], ["Hf", 0.8094, 0.469, 0.6767], ["O", 0.531, 0.0169, 0.7542], ["O", 0.6009, 0.272, 0.7123], ["Y", 0.8783, 0.754, 0.7457], ["N", 0.6986, 0.0646, 0.8711], ["Hf", 0.8897, 0.58, 0.8102], ["O", 0.9735, 0.3428, 0.7629], ["O", 0.3167, 0.8414, 0.9056], ["N", 0.4098, 0.4177, 0.7815], ["Hf", 0.2531, 0.7115, 0.8112], ["Y", 0.1082, 0.9383, 0.6873], ["O", 0.9557, 0.7969, 0.7994], ["Y", 0.7385, 0.2297, 0.7421], ["Hf", 0.3173, 0.8763, 0.7429], ["O", 0.4622, 0.4608, 0.71], ["Hf", 0.3607, 0.0181, 0.934], ["O", 0.1289, 0.8982, 0.745], ["O", 0.9082, 0.4031, 0.7077], ["N", 0.0803, 0.6585, 0.8375], ["N", 0.2029, 0.0387, 0.9045], ["Y", 0.3737, 0.5627, 0.742], ["N", 0.184, 0.4171, 0.7129], ["O", 0.5658, 0.6853, 0.8547], ["Hf", 0.6356, 0.8892, 0.7459], ["O", 0.3246, 0.6525, 0.9612], ["Y", 0.6943, 0.0596, 0.9282], ["O", 0.0009, 0.5036, 0.962], ["O", 0.0014, 0.9945, 0.9628], ["Y", 0.9227, 0.0928, 0.8657], ["Y", 0.0453, 0.2032, 0.7394], ["O", 0.8429, 0.1822, 0.6501], ["N", 0.9699, 0.1407, 0.9137], ["O", 0.6834, 0.3537, 0.9637], ["O", 0.317, 0.1527, 0.9631], ["O", 0.3297, 0.1778, 0.6534], ["Hf", 0.1575, 0.161, 0.9328], ["N", 0.0476, 0.3183, 0.8446], ["O", 0.4967, 0.1446, 0.8413], ["O", 0.5507, 0.386, 0.8665], ["O", 0.2325, 0.666, 0.7637], ["N", 0.9767, 0.504, 0.6499], ["Y", 0.5538, 0.6638, 0.8048], ["N", 0.3104, 0.6471, 0.6529], ["Hf", 0.3635, 0.8234, 0.6782], ["Y", 0.83, 0.0179, 0.6775], ["O", 0.3065, 0.5597, 0.8131], ["O", 0.6972, 0.5733, 0.8154], ["O", 0.1787, 0.1565, 0.7059], ["O", 0.5045, 0.1619, 0.9041], ["O", 0.3191, 0.3322, 0.9083], ["Y", 0.4461, 0.5677, 0.9276], ["N", 0.9921, 0.6661, 0.9091], ["N", 0.6495, 0.3251, 0.651], ["O", 0.1895, 0.8396, 0.9624], ["O", 0.8422, 0.6702, 0.9637], ["N", 0.4531, 0.7906, 0.7177], ["Y", 0.543, 0.0345, 0.8058], ["O", 0.0873, 0.1575, 0.7842], ["N", 0.5118, 0.0139, 0.9607], ["O", 0.1844, 0.8413, 0.6522], ["Hf", 0.2943, 0.3375, 0.6829], ["Y", 0.5166, 0.8366, 0.8767], ["Hf", 0.0009, 0.3358, 0.9309], ["O", 0.3082, 0.9162, 0.7898], ["Hf", 0.6702, 0.2425, 0.8713], ["O", 0.158, 0.6796, 0.7055], ["Y", 0.5835, 0.4285, 0.7464], ["Hf", 0.8051, 0.5019, 0.9324], ["O", 0.6676, 0.8277, 0.6523], ["Y", 0.1497, 0.9959, 0.7937], ["Hf", 0.1691, 0.6716, 0.9306]]}, "structure_after_r2scan": {"lattice_angstrom": [[9.228, 5.328, 0.0], [-9.228, 5.328, 0.0], [0.0, 0.0, 44.651]], "sites_fractional": [["Si", 0.9939, 0.5011, 0.6122], ["Si", 0.1688, 0.8327, 0.615], ["Si", 0.9996, 0.9993, 0.6143], ["Si", 0.1626, 0.3348, 0.6126], ["Si", 0.328, 0.6624, 0.614], ["Si", 0.3318, 0.168, 0.614], ["Si", 0.4941, 0.4967, 0.6145], ["Si", 0.6649, 0.8315, 0.6147], ["Si", 0.5032, 0.0008, 0.6146], ["Si", 0.6631, 0.331, 0.6125], ["Si", 0.8278, 0.6606, 0.6147], ["Si", 0.8338, 0.1704, 0.6138], ["C", 0.1651, 0.6672, 0.5993], ["C", 0.3339, 0.0017, 0.6007], ["C", 0.1651, 0.1672, 0.6004], ["C", 0.3309, 0.4985, 0.5994], ["C", 0.4982, 0.8311, 0.6007], ["C", 0.4961, 0.3327, 0.5996], ["C", 0.6631, 0.6644, 0.6008], ["C", 0.8322, 0.9993, 0.6006], ["C", 0.6663, 0.1659, 0.5992], ["C", 0.8279, 0.499, 0.5984], ["C", 0.9984, 0.8305, 0.6015], ["C", 0.9987, 0.335, 0.5989], ["Si", 0.1666, 0.6671, 0.5574], ["Si", 0.3337, 0.0005, 0.5579], ["Si", 0.1666, 0.1668, 0.5576], ["Si", 0.333, 0.4999, 0.5573], ["Si", 0.4997, 0.8329, 0.5579], ["Si", 0.499, 0.3331, 0.5574], ["Si", 0.6659, 0.666, 0.5579], ["Si", 0.8328, 0.9996, 0.5579], ["Si", 0.6665, 0.1662, 0.5573], ["Si", 0.8323, 0.5, 0.5569], ["Si", 0.9995, 0.8321, 0.5582], ["Si", 0.9998, 0.3336, 0.5571], ["C", 0.1667, 0.5, 0.5434], ["C", 0.3333, 0.8333, 0.5434], ["C", 0.1667, 1.0, 0.5434], ["C", 0.3333, 0.3333, 0.5434], ["C", 0.5, 0.6667, 0.5434], ["C", 0.5, 0.1667, 0.5434], ["C", 0.6667, 0.5, 0.5434], ["C", 0.8333, 0.8333, 0.5434], ["C", 0.6667, 1.0, 0.5434], ["C", 0.8333, 0.3333, 0.5434], ["C", 0.0, 0.6667, 0.5434], ["C", 0.0, 0.1667, 0.5434], ["Si", 0.1667, 0.5, 0.501], ["Si", 0.3333, 0.8333, 0.501], ["Si", 0.1667, 1.0, 0.501], ["Si", 0.3333, 0.3333, 0.501], ["Si", 0.5, 0.6667, 0.501], ["Si", 0.5, 0.1667, 0.501], ["Si", 0.6667, 0.5, 0.501], ["Si", 0.8333, 0.8333, 0.501], ["Si", 0.6667, 1.0, 0.501], ["Si", 0.8333, 0.3333, 0.501], ["Si", 0.0, 0.6667, 0.501], ["Si", 0.0, 0.1667, 0.501], ["C", 0.1667, 0.6667, 0.4868], ["C", 0.3333, 0.0, 0.4868], ["C", 0.1667, 0.1667, 0.4868], ["C", 0.3333, 0.5, 0.4868], ["C", 0.5, 0.8333, 0.4868], ["C", 0.5, 0.3333, 0.4868], ["C", 0.6667, 0.6667, 0.4868], ["C", 0.8333, 0.0, 0.4868], ["C", 0.6667, 0.1667, 0.4868], ["C", 0.8333, 0.5, 0.4868], ["C", 0.0, 0.8333, 0.4868], ["C", 0.0, 0.3333, 0.4868], ["Si", 0.1667, 0.6667, 0.4446], ["Si", 0.3333, 0.0, 0.4446], ["Si", 0.1667, 0.1667, 0.4446], ["Si", 0.3333, 0.5, 0.4446], ["Si", 0.5, 0.8333, 0.4446], ["Si", 0.5, 0.3333, 0.4446], ["Si", 0.6667, 0.6667, 0.4446], ["Si", 0.8333, 0.0, 0.4446], ["Si", 0.6667, 0.1667, 0.4446], ["Si", 0.8333, 0.5, 0.4446], ["Si", 0.0, 0.8333, 0.4446], ["Si", 0.0, 0.3333, 0.4446], ["C", 1.0, 0.5, 0.4306], ["C", 0.1667, 0.8333, 0.4306], ["C", 0.0, 0.0, 0.4306], ["C", 0.1667, 0.3333, 0.4306], ["C", 0.3333, 0.6667, 0.4306], ["C", 0.3333, 0.1667, 0.4306], ["C", 0.5, 0.5, 0.4306], ["C", 0.6667, 0.8333, 0.4306], ["C", 0.5, 1.0, 0.4306], ["C", 0.6667, 0.3333, 0.4306], ["C", 0.8333, 0.6667, 0.4306], ["C", 0.8333, 0.1667, 0.4306], ["Si", 1.0, 0.5, 0.3882], ["Si", 0.1667, 0.8333, 0.3882], ["Si", 0.0, 0.0, 0.3882], ["Si", 0.1667, 0.3333, 0.3882], ["Si", 0.3333, 0.6667, 0.3882], ["Si", 0.3333, 0.1667, 0.3882], ["Si", 0.5, 0.5, 0.3882], ["Si", 0.6667, 0.8333, 0.3882], ["Si", 0.5, 1.0, 0.3882], ["Si", 0.6667, 0.3333, 0.3882], ["Si", 0.8333, 0.6667, 0.3882], ["Si", 0.8333, 0.1667, 0.3882], ["C", 0.1667, 0.6667, 0.3741], ["C", 0.3333, 0.0, 0.3741], ["C", 0.1667, 0.1667, 0.3741], ["C", 0.3333, 0.5, 0.3741], ["C", 0.5, 0.8333, 0.3741], ["C", 0.5, 0.3333, 0.3741], ["C", 0.6667, 0.6667, 0.3741], ["C", 0.8333, 0.0, 0.3741], ["C", 0.6667, 0.1667, 0.3741], ["C", 0.8333, 0.5, 0.3741], ["C", 0.0, 0.8333, 0.3741], ["C", 0.0, 0.3333, 0.3741], ["H", 0.1667, 0.6667, 0.3501], ["H", 0.3333, 0.0, 0.3501], ["H", 0.1667, 0.1667, 0.3501], ["H", 0.3333, 0.5, 0.3501], ["H", 0.5, 0.8333, 0.3501], ["H", 0.5, 0.3333, 0.3501], ["H", 0.6667, 0.6667, 0.3501], ["H", 0.8333, 0.0, 0.3501], ["H", 0.6667, 0.1667, 0.3501], ["H", 0.8333, 0.5, 0.3501], ["H", 0.0, 0.8333, 0.3501], ["H", 0.0, 0.3333, 0.3501], ["Si", 0.0008, 0.501, 0.9998], ["Si", 0.173, 0.8353, 0.9991], ["Si", 0.0029, 0.9978, 0.9991], ["Si", 0.1673, 0.3325, 0.9996], ["Si", 0.3325, 0.6622, 0.9981], ["Si", 0.3336, 0.1649, 1.0], ["Si", 0.4994, 0.497, 0.0005], ["Si", 0.6662, 0.8322, 0.0057], ["Si", 0.505, 0.0042, 0.998], ["Si", 0.6692, 0.3349, 0.9994], ["Si", 0.8384, 0.6677, 0.0001], ["Si", 0.8352, 0.1716, 0.0003], ["C", 0.1687, 0.6666, 0.0132], ["C", 0.3366, 0.0006, 0.0139], ["C", 0.1667, 0.166, 0.0136], ["C", 0.3333, 0.4988, 0.0139], ["C", 0.4987, 0.8318, 0.0129], ["C", 0.5006, 0.3314, 0.0138], ["C", 0.6692, 0.6663, 0.014], ["C", 0.8354, 0.001, 0.013], ["C", 0.669, 0.1683, 0.0142], ["C", 0.8356, 0.5011, 0.0143], ["C", 0.0043, 0.834, 0.0136], ["C", 0.0028, 0.3356, 0.014], ["Si", 0.1668, 0.6663, 0.0558], ["Si", 0.3341, 0.0004, 0.056], ["Si", 0.1669, 0.1664, 0.056], ["Si", 0.3324, 0.4993, 0.0561], ["Si", 0.499, 0.8328, 0.0564], ["Si", 0.4996, 0.3321, 0.0561], ["Si", 0.667, 0.6664, 0.0569], ["Si", 0.8338, 0.0003, 0.0567], ["Si", 0.6666, 0.1673, 0.0561], ["Si", 0.8341, 0.5001, 0.0563], ["Si", 0.0016, 0.8336, 0.056], ["Si", 0.0005, 0.3344, 0.0562], ["C", 0.1667, 0.5, 0.0704], ["C", 0.3333, 0.8333, 0.0704], ["C", 0.1667, 1.0, 0.0704], ["C", 0.3333, 0.3333, 0.0704], ["C", 0.5, 0.6667, 0.0704], ["C", 0.5, 0.1667, 0.0704], ["C", 0.6667, 0.5, 0.0704], ["C", 0.8333, 0.8333, 0.0704], ["C", 0.6667, 1.0, 0.0704], ["C", 0.8333, 0.3333, 0.0704], ["C", 0.0, 0.6667, 0.0704], ["C", 0.0, 0.1667, 0.0704], ["Si", 0.1667, 0.5, 0.1128], ["Si", 0.3333, 0.8333, 0.1128], ["Si", 0.1667, 1.0, 0.1128], ["Si", 0.3333, 0.3333, 0.1128], ["Si", 0.5, 0.6667, 0.1128], ["Si", 0.5, 0.1667, 0.1128], ["Si", 0.6667, 0.5, 0.1128], ["Si", 0.8333, 0.8333, 0.1128], ["Si", 0.6667, 1.0, 0.1128], ["Si", 0.8333, 0.3333, 0.1128], ["Si", 0.0, 0.6667, 0.1128], ["Si", 0.0, 0.1667, 0.1128], ["C", 0.1667, 0.6667, 0.1269], ["C", 0.3333, 0.0, 0.1269], ["C", 0.1667, 0.1667, 0.1269], ["C", 0.3333, 0.5, 0.1269], ["C", 0.5, 0.8333, 0.1269], ["C", 0.5, 0.3333, 0.1269], ["C", 0.6667, 0.6667, 0.1269], ["C", 0.8333, 0.0, 0.1269], ["C", 0.6667, 0.1667, 0.1269], ["C", 0.8333, 0.5, 0.1269], ["C", 0.0, 0.8333, 0.1269], ["C", 0.0, 0.3333, 0.1269], ["Si", 0.1667, 0.6667, 0.1692], ["Si", 0.3333, 0.0, 0.1692], ["Si", 0.1667, 0.1667, 0.1692], ["Si", 0.3333, 0.5, 0.1692], ["Si", 0.5, 0.8333, 0.1692], ["Si", 0.5, 0.3333, 0.1692], ["Si", 0.6667, 0.6667, 0.1692], ["Si", 0.8333, 0.0, 0.1692], ["Si", 0.6667, 0.1667, 0.1692], ["Si", 0.8333, 0.5, 0.1692], ["Si", 0.0, 0.8333, 0.1692], ["Si", 0.0, 0.3333, 0.1692], ["C", 1.0, 0.5, 0.1831], ["C", 0.1667, 0.8333, 0.1831], ["C", 0.0, 0.0, 0.1831], ["C", 0.1667, 0.3333, 0.1831], ["C", 0.3333, 0.6667, 0.1831], ["C", 0.3333, 0.1667, 0.1831], ["C", 0.5, 0.5, 0.1831], ["C", 0.6667, 0.8333, 0.1831], ["C", 0.5, 1.0, 0.1831], ["C", 0.6667, 0.3333, 0.1831], ["C", 0.8333, 0.6667, 0.1831], ["C", 0.8333, 0.1667, 0.1831], ["Si", 1.0, 0.5, 0.2256], ["Si", 0.1667, 0.8333, 0.2256], ["Si", 0.0, 0.0, 0.2256], ["Si", 0.1667, 0.3333, 0.2256], ["Si", 0.3333, 0.6667, 0.2256], ["Si", 0.3333, 0.1667, 0.2256], ["Si", 0.5, 0.5, 0.2256], ["Si", 0.6667, 0.8333, 0.2256], ["Si", 0.5, 1.0, 0.2256], ["Si", 0.6667, 0.3333, 0.2256], ["Si", 0.8333, 0.6667, 0.2256], ["Si", 0.8333, 0.1667, 0.2256], ["C", 0.1667, 0.6667, 0.2397], ["C", 0.3333, 0.0, 0.2397], ["C", 0.1667, 0.1667, 0.2397], ["C", 0.3333, 0.5, 0.2397], ["C", 0.5, 0.8333, 0.2397], ["C", 0.5, 0.3333, 0.2397], ["C", 0.6667, 0.6667, 0.2397], ["C", 0.8333, 0.0, 0.2397], ["C", 0.6667, 0.1667, 0.2397], ["C", 0.8333, 0.5, 0.2397], ["C", 0.0, 0.8333, 0.2397], ["C", 0.0, 0.3333, 0.2397], ["H", 0.1667, 0.6667, 0.2636], ["H", 0.3333, 0.0, 0.2636], ["H", 0.1667, 0.1667, 0.2636], ["H", 0.3333, 0.5, 0.2636], ["H", 0.5, 0.8333, 0.2636], ["H", 0.5, 0.3333, 0.2636], ["H", 0.6667, 0.6667, 0.2636], ["H", 0.8333, 0.0, 0.2636], ["H", 0.6667, 0.1667, 0.2636], ["H", 0.8333, 0.5, 0.2636], ["H", 0.0, 0.8333, 0.2636], ["H", 0.0, 0.3333, 0.2636], ["N", 0.8363, 0.3399, 0.9065], ["Hf", 0.498, 0.1624, 0.6753], ["N", 0.6301, 0.8225, 0.9222], ["N", 0.816, 0.0666, 0.7278], ["O", 0.4795, 0.4883, 0.6516], ["N", 0.8172, 0.4136, 0.8432], ["O", 0.3459, 0.9842, 0.7032], ["Hf", 0.0551, 0.5239, 0.7404], ["N", 0.5082, 0.0017, 0.6534], ["N", 0.1583, 0.503, 0.9063], ["N", 0.6457, 0.6929, 0.7515], ["O", 0.9034, 0.8503, 0.8758], ["O", 0.8893, 0.8567, 0.7026], ["O", 0.6872, 0.5773, 0.9142], ["Hf", 0.1298, 0.503, 0.675], ["Y", 0.7188, 0.6141, 0.8667], ["Y", 0.1033, 0.8309, 0.8767], ["Y", 0.8418, 0.8265, 0.9268], ["Hf", 0.0142, 0.4603, 0.8655], ["O", 0.1615, 0.3451, 0.6504], ["O", 0.1599, 0.325, 0.9624], ["N", 0.2674, 0.1963, 0.8358], ["Hf", 0.2022, 0.3216, 0.8134], ["O", 0.0076, 0.0048, 0.651], ["O", 0.7719, 0.5704, 0.7118], ["Hf", 0.3634, 0.2131, 0.8779], ["O", 0.8464, 0.1834, 0.9641], ["Y", 0.5234, 0.3309, 0.816], ["O", 0.4198, 0.837, 0.8353], ["O", 0.5026, 0.5004, 0.965], ["O", 0.8096, 0.6381, 0.6519], ["O", 0.9111, 0.5577, 0.7641], ["O", 0.6355, 0.2848, 0.7798], ["O", 0.6346, 0.8885, 0.7922], ["Y", 0.653, 0.6549, 0.6838], ["Hf", 0.8094, 0.4629, 0.6768], ["O", 0.5411, 0.0177, 0.755], ["O", 0.6163, 0.2732, 0.7113], ["Y", 0.8851, 0.7525, 0.7451], ["N", 0.7027, 0.062, 0.8694], ["Hf", 0.8935, 0.5746, 0.8097], ["O", 0.9882, 0.343, 0.7627], ["O", 0.3151, 0.8387, 0.9055], ["N", 0.417, 0.4118, 0.7805], ["Hf", 0.259, 0.7088, 0.8108], ["Y", 0.1147, 0.9393, 0.6866], ["O", 0.9636, 0.7925, 0.7998], ["Y", 0.7504, 0.2318, 0.7427], ["Hf", 0.3273, 0.8784, 0.743], ["O", 0.4678, 0.4578, 0.7098], ["Hf", 0.3614, 0.0156, 0.9345], ["O", 0.1376, 0.9011, 0.7454], ["O", 0.9174, 0.4049, 0.7075], ["N", 0.086, 0.6536, 0.8373], ["N", 0.2058, 0.038, 0.9042], ["Y", 0.3823, 0.5603, 0.7427], ["N", 0.1912, 0.4197, 0.7125], ["O", 0.5692, 0.6818, 0.8552], ["Hf", 0.6437, 0.889, 0.7463], ["O", 0.3244, 0.6509, 0.9614], ["Y", 0.693, 0.0622, 0.9285], ["O", 0.0005, 0.5026, 0.9619], ["O", 0.0021, 0.9936, 0.9624], ["Y", 0.9271, 0.0878, 0.8655], ["Y", 0.0551, 0.2, 0.7397], ["O", 0.8424, 0.1777, 0.6499], ["N", 0.9737, 0.141, 0.9132], ["O", 0.6831, 0.3502, 0.9634], ["O", 0.3172, 0.1505, 0.9629], ["O", 0.3327, 0.1762, 0.6529], ["Hf", 0.1601, 0.16, 0.9326], ["N", 0.0519, 0.3148, 0.8442], ["O", 0.4979, 0.1396, 0.8414], ["O", 0.5591, 0.3812, 0.8666], ["O", 0.2422, 0.6675, 0.7632], ["N", 0.9764, 0.5, 0.6498], ["Y", 0.5608, 0.6619, 0.8053], ["N", 0.3114, 0.6477, 0.6524], ["Hf", 0.3708, 0.823, 0.6782], ["Y", 0.8368, 0.0178, 0.6774], ["O", 0.3119, 0.5553, 0.8109], ["O", 0.7024, 0.5698, 0.8157], ["O", 0.1835, 0.1574, 0.7049], ["O", 0.5083, 0.153, 0.9041], ["O", 0.3237, 0.3301, 0.908], ["Y", 0.4406, 0.5625, 0.9277], ["N", 0.9934, 0.6633, 0.9094], ["N", 0.6497, 0.3227, 0.6505], ["O", 0.1902, 0.8381, 0.9623], ["O", 0.8419, 0.6699, 0.9637], ["N", 0.4618, 0.7917, 0.7179], ["Y", 0.5522, 0.0317, 0.8068], ["O", 0.0923, 0.1518, 0.7846], ["N", 0.5119, 0.0103, 0.9606], ["O", 0.1864, 0.8405, 0.6518], ["Hf", 0.2986, 0.34, 0.6824], ["Y", 0.5218, 0.8353, 0.877], ["Hf", 0.0018, 0.3334, 0.9309], ["O", 0.3168, 0.9142, 0.7901], ["Hf", 0.6753, 0.2418, 0.8711], ["O", 0.1649, 0.6814, 0.7053], ["Y", 0.5907, 0.4267, 0.7461], ["Hf", 0.8068, 0.5009, 0.9327], ["O", 0.671, 0.8283, 0.6522], ["Y", 0.1566, 0.9917, 0.7938], ["Hf", 0.1704, 0.6697, 0.9309]]}, "definitions": "The barrier for holes is the channel's valence edge less the insulator's, and that for electrons is the insulator's conduction edge less the channel's. By our own rule, the glass's valence edge passes over one filled level for every 20 anions, which in oxides usually puts it 0.2 to 0.7 eV under the highest, and with nitrogen can put it further. Its conduction edge passes over up to as many empty levels that are spread over fewer than ten atoms.", "run_times": ["r²SCAN and HSE06 on the channel's crystal (8 atoms): 8 s on 16 vCPUs (Intel Xeon).", "melt, quench and vibrations of the glass with PET-MAD, 6 runs (101 atoms): 1,711 to 2,421 s each on 4 vCPUs (AMD EPYC).", "r²SCAN relaxation of the glass in the DFT code, 6 runs (101 atoms): 161 to 929 s each on 16 vCPUs (AMD EPYC, Intel Xeon).", "levels of the glass in the DFT code, once with HSE06 and twice with dielectric-dependent PBE0, 6 runs (101 atoms): 604 to 1,437 s each on 16 vCPUs (AMD EPYC, Intel Xeon).", "melt and quench of the insulator on the channel with PET-MAD, 10 runs (274 atoms): 1,039 to 1,547 s each on 16 vCPUs (AMD EPYC).", "r²SCAN relaxation of the stack in the DFT code, 10 runs (370 atoms): 258 to 1,204 s each on 16 vCPUs (Intel Xeon)."]}